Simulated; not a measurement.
{"formula": "Sc5Ge3S", "space_group": "P6_3/mcm", "property": "surface energy and work function", "of": {"face": "(0 0 0 1)", "termination": "half a plane of Sc2S, with Sc3Ge3 at 1.53 Å beneath it as cut"}, "method": {"name": "r²SCAN on a slab", "program": "dft", "known_error": "In our r²SCAN tests, work functions were 0.2 eV too low on average and up to 0.7 (37 faces of 16 crystals), and five elements' mean surface energies within 21% of measurement; compounds' are untested."}, "notes": ["The slab was started in the crystal's magnetic order, and no other was tried at the face.", "The surface stress is rough: in our test on one face of a metal, it went from 0.8 to 1.9 N/m with the mesh and the thickness.", "The cut leaves half of one plane on each side, and a face that ends in a whole plane can have very different values.", "The cut breaks 24.9 Sc–Sc (3.06 to 3.67 Å), 21.3 Sc–Ge (2.90 to 3.28 Å) and 5.3 Sc–S (2.54 Å) bonds per nm², for the two new faces together.", "The slab is bare and stoichiometric. A learned potential (PET-OMat) chose its cut and starting positions, from which r²SCAN relaxed it. A reconstruction may have been missed, and no other thickness was tried."], "structure": {"cell": {"a": 8.064, "c": 6.116}, "sites": [["Sc", "4d", "1/3", "2/3", 0], ["Sc", "6g", 0.2513, 0, 0.25], ["Ge", "6g", 0.6005, 0, 0.25], ["S", "2b", 0, 0, 0]], "relaxed_in": "r²SCAN", "starting_structure": "a guess, made by putting other elements into another crystal's structure, and relaxing or resizing it with learned potentials", "slab": {"atoms": 72, "thickness_A": 12.2, "surface_cell": {"a": 8.06, "b": 13.97, "gamma": 90.0}}}, "values": {"surface_energy_J_per_m2": 1.3, "work_function_eV": 3.09, "tensile_surface_stress_averaged_over_directions_N_per_m": 0.2, "outer_atoms_move_out_from_slab_middle_A": {"Sc": -0.21, "S": 0.12}}, "ground_state": {"method": "r²SCAN", "program": "dft", "energy_above_hull_meV_per_atom": 0, "magnetic_order": "none"}, "notes_on_the_results": {"notes": ["Another cut of this face gives 1.33 J/m², as the mean of its two sides."]}, "run_times": {"this_property": ["The learned potential PET-OMat, first guess at the structure, which DFT may not use (18 atoms): 10 s on 4 vCPUs (AMD EPYC).", "The learned potential PET-OMat, screening and relaxations of candidate slabs, 4 runs: from 62 s (at most 96 atoms, 1 face) to 3.1 min (at most 96 atoms, 11 faces) on 16 vCPUs (AMD EPYC), summing to 7.1 min.", "r²SCAN relaxation in a fixed cell, 5 runs (spin-polarised, cell with vacuum): from 60 s (36 atoms, 25 k-points, 4 steps) to 4.6 min (90 atoms, 12 k-points, 6 steps) on 16 vCPUs (AMD EPYC), summing to 13 min.", "r²SCAN single point, 9 runs (spin-polarised): from 47 s (18 atoms, 539 k-points) to 6.1 min (90 atoms, 24 k-points, cell with vacuum) on 16 vCPUs (AMD EPYC), summing to 28 min.", "Together these used 13 vCPU-hours.", "These runs were for 5 cuts of its faces together."]}}